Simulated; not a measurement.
{"series": "A free film of ZrO2 with faces that come from the fluorite cube's {110}, 8 layers of cations thick, at its crystal's own lattice, with 3 × (NH3 taken up) on each face of the cell", "what_changes": "the phase and its face", "about": "These values are gathered from the members' own records, and the series may have further members that aren't given here. A pair of members is compared in the methods that have both. The methods disagree on it if two put it in opposite orders, each by more than any stated margin, and it's otherwise too close to tell if one is within that margin. Signs are counted likewise. A percentage is null where the mean size is within the margin. Agreement between methods doesn't show that they're right.", "quantities": [{"quantity": "the mean surface energy of its two faces, against free NH3 at 0 K, in J/m²", "methods_and_checks": ["Single points, in VASP unless another code is named, on r²SCAN+rVV10 structures that the learned potential PET-MAD searched, at 0 K with static nuclei. One-shot HSE06 is HSE06's energy and levels on r²SCAN+rVV10's orbitals, without self-consistency. r²SCAN+rVV10's adsorption energies of water, with no vibrations, against 10 heats measured on oxides' powders: 39% off on average (our mark is 25%), and 10 are too large in size; the changes between them are 59% off (mark 50%), and 26 of 33 go the right way. This missed our marks. r²SCAN+rVV10's adsorption energies of water and ammonia, with no vibrations, against 6 from thermal desorption off single faces of TiO2 and MgO: 24% off on average (our mark is 25%), and 5 are too large in size; the changes between them are 40% off (mark 50%), and 6 of 6 go the right way. This met our marks. r²SCAN+rVV10's surface energies with water, against 7 measured on powders: 62% off on average (our mark is 25%), and 0 are too large in size; the changes between them are 92% off (mark 50%), and 13 of 17 go the right way. This missed our marks. A search with twice the effort, from another seed, found a lower form, by over 0.02 J/m², in 3 of 34 films with an ending or moved ions that keep their phase. The largest gain was 0.09 J/m², or 8% of their mean surface energy. The records give the forms so found, but a film with no such start may have missed as much."], "members": [{"member": "monoclinic (P2₁/c), (-101)", "note": "The first empty level of the film lies so near the vacuum's that it may be a state of the vacuum.", "r²SCAN+rVV10": 0.308, "r²SCAN": 0.312, "PBEsol": 0.236, "LDA": -0.03, "one-shot HSE06": 0.414}, {"member": "monoclinic (P2₁/c), (011)", "r²SCAN+rVV10": 0.324, "r²SCAN": 0.322, "PBEsol": 0.248, "LDA": -0.007, "one-shot HSE06": 0.408}, {"member": "monoclinic (P2₁/c), (110)", "note": "Some of its molecules are on no cation, and its levels depend on how those are turned, so they aren't compared.", "r²SCAN+rVV10": 0.338, "r²SCAN": 0.308, "PBEsol": 0.212, "LDA": 0.024, "one-shot HSE06": 0.341}, {"member": "polar orthorhombic (Pca2₁), (011)", "note": "A film that we count as having left this phase is 0.08 J/m² lower in r²SCAN+rVV10. Its faces have over 11 μC/cm² of uncancelled charge. The bare film that its change counts from is only metastable, 0.37 J/m² over one that has left the phase, in r²SCAN+rVV10. Some of its molecules are on no cation, and its levels depend on how those are turned, so they aren't compared."}, {"member": "polar orthorhombic (Pca2₁), (101)", "note": "A film that we count as having left this phase is 0.17 J/m² lower in r²SCAN+rVV10. Its faces have over 11 μC/cm² of uncancelled charge. Any faces with which it leaves its phase are passed over, so its faces needn't be those that it has at other thicknesses. The bare film that its change counts from is only metastable, 0.24 J/m² over one that has left the phase, in r²SCAN+rVV10."}, {"member": "polar orthorhombic (Pca2₁), (110)", "note": "Some of its molecules are on no cation, and its levels depend on how those are turned, so they aren't compared.", "r²SCAN+rVV10": 0.319, "r²SCAN": 0.288, "PBEsol": 0.194, "LDA": -0.016, "one-shot HSE06": 0.323}, {"member": "tetragonal (P4₂/nmc), (100)", "note": "Some of its molecules are on no cation, and its levels depend on how those are turned, so they aren't compared.", "r²SCAN+rVV10": 0.387, "r²SCAN": 0.341, "PBEsol": 0.257, "LDA": 0.07, "one-shot HSE06": 0.383}, {"member": "tetragonal (P4₂/nmc), (112)", "note": "A film that we count as having left this phase is 0.19 J/m² lower in r²SCAN+rVV10. Any faces with which it leaves its phase are passed over, so its faces needn't be those that it has at other thicknesses. The bare film that its change counts from is only metastable, 0.11 J/m² over one that has left the phase, in r²SCAN+rVV10. Some of its molecules are on no cation, and its levels depend on how those are turned, so they aren't compared.", "r²SCAN+rVV10": 0.419, "r²SCAN": 0.379, "PBEsol": 0.296, "LDA": 0.097, "one-shot HSE06": 0.425}], "agreement": {"margin": 0.02, "all methods": {"on_each_member's_sign": {"agree": 3, "disagree": 1, "too_close_to_tell": 2}, "on_each_pair's_order": {"agree": 5, "disagree": 4, "too_close_to_tell": 6}}, "r²SCAN against r²SCAN+rVV10": {"on_each_member's_sign": {"agree": 6, "disagree": 0}, "on_each_pair's_order": {"agree": 8, "disagree": 0, "too_close_to_tell": 7}, "mean_difference": -0.0242, "mean_absolute_difference_as_percent_of_the_mean_size": 7.3, "mean_absolute_difference_in_changes_between_members_as_percent_of_their_mean_size": 47.2}, "PBEsol against r²SCAN+rVV10": {"on_each_member's_sign": {"agree": 6, "disagree": 0}, "on_each_pair's_order": {"agree": 8, "disagree": 1, "too_close_to_tell": 6}, "mean_difference": -0.109, "mean_absolute_difference_as_percent_of_the_mean_size": 31.1, "mean_absolute_difference_in_changes_between_members_as_percent_of_their_mean_size": 57.2}, "LDA against r²SCAN+rVV10": {"on_each_member's_sign": {"agree": 3, "disagree": 1, "too_close_to_tell": 2}, "on_each_pair's_order": {"agree": 10, "disagree": 0, "too_close_to_tell": 5}, "mean_difference": -0.326, "mean_absolute_difference_as_percent_of_the_mean_size": 93.4, "mean_absolute_difference_in_changes_between_members_as_percent_of_their_mean_size": 23.7}, "one-shot HSE06 against r²SCAN+rVV10": {"on_each_member's_sign": {"agree": 6, "disagree": 0}, "on_each_pair's_order": {"agree": 5, "disagree": 3, "too_close_to_tell": 7}, "mean_difference": 0.0332, "mean_absolute_difference_as_percent_of_the_mean_size": 9.9, "mean_absolute_difference_in_changes_between_members_as_percent_of_their_mean_size": 102.8}}}, {"quantity": "the film's energy over the compound's usual crystal, against free NH3 at 0 K, in meV per cation", "methods_and_checks": ["Single points, in VASP unless another code is named, on r²SCAN+rVV10 structures that the learned potential PET-MAD searched, at 0 K with static nuclei. One-shot HSE06 is HSE06's energy and levels on r²SCAN+rVV10's orbitals, without self-consistency. r²SCAN+rVV10's adsorption energies of water, with no vibrations, against 10 heats measured on oxides' powders: 39% off on average (our mark is 25%), and 10 are too large in size; the changes between them are 59% off (mark 50%), and 26 of 33 go the right way. This missed our marks. r²SCAN+rVV10's adsorption energies of water and ammonia, with no vibrations, against 6 from thermal desorption off single faces of TiO2 and MgO: 24% off on average (our mark is 25%), and 5 are too large in size; the changes between them are 40% off (mark 50%), and 6 of 6 go the right way. This met our marks. r²SCAN+rVV10's surface energies with water, against 7 measured on powders: 62% off on average (our mark is 25%), and 0 are too large in size; the changes between them are 92% off (mark 50%), and 13 of 17 go the right way. This missed our marks. A search with twice the effort, from another seed, found a lower form, by over 0.02 J/m², in 3 of 34 films with an ending or moved ions that keep their phase. The largest gain was 0.09 J/m², or 8% of their mean surface energy. The records give the forms so found, but a film with no such start may have missed as much."], "members": [{"member": "monoclinic (P2₁/c), (-101)", "note": "The first empty level of the film lies so near the vacuum's that it may be a state of the vacuum.", "r²SCAN+rVV10": 85.1, "r²SCAN": 86.0, "PBEsol": 65.1, "LDA": -8.2, "one-shot HSE06": 114.3}, {"member": "monoclinic (P2₁/c), (011)", "r²SCAN+rVV10": 95.9, "r²SCAN": 95.4, "PBEsol": 73.4, "LDA": -2.2, "one-shot HSE06": 120.7}, {"member": "monoclinic (P2₁/c), (110)", "note": "Some of its molecules are on no cation, and its levels depend on how those are turned, so they aren't compared.", "r²SCAN+rVV10": 101.5, "r²SCAN": 92.8, "PBEsol": 63.9, "LDA": 7.3, "one-shot HSE06": 102.6}, {"member": "polar orthorhombic (Pca2₁), (011)", "note": "A film that we count as having left this phase is 0.08 J/m² lower in r²SCAN+rVV10. Its faces have over 11 μC/cm² of uncancelled charge. The bare film that its change counts from is only metastable, 0.37 J/m² over one that has left the phase, in r²SCAN+rVV10. Some of its molecules are on no cation, and its levels depend on how those are turned, so they aren't compared.", "r²SCAN+rVV10": 195.6, "r²SCAN": 199.7, "PBEsol": 166.0, "LDA": 88.8, "one-shot HSE06": 223.3}, {"member": "polar orthorhombic (Pca2₁), (101)", "note": "A film that we count as having left this phase is 0.17 J/m² lower in r²SCAN+rVV10. Its faces have over 11 μC/cm² of uncancelled charge. Any faces with which it leaves its phase are passed over, so its faces needn't be those that it has at other thicknesses. The bare film that its change counts from is only metastable, 0.24 J/m² over one that has left the phase, in r²SCAN+rVV10.", "r²SCAN+rVV10": 217.9, "r²SCAN": 224.3, "PBEsol": 196.9, "LDA": 115.9, "one-shot HSE06": 253.8}, {"member": "polar orthorhombic (Pca2₁), (110)", "note": "Some of its molecules are on no cation, and its levels depend on how those are turned, so they aren't compared.", "r²SCAN+rVV10": 127.3, "r²SCAN": 133.6, "PBEsol": 108.4, "LDA": 35.6, "one-shot HSE06": 156.0}, {"member": "tetragonal (P4₂/nmc), (100)", "note": "Some of its molecules are on no cation, and its levels depend on how those are turned, so they aren't compared.", "r²SCAN+rVV10": 173.9, "r²SCAN": 179.4, "PBEsol": 153.6, "LDA": 75.3, "one-shot HSE06": 208.3}, {"member": "tetragonal (P4₂/nmc), (112)", "note": "A film that we count as having left this phase is 0.19 J/m² lower in r²SCAN+rVV10. Any faces with which it leaves its phase are passed over, so its faces needn't be those that it has at other thicknesses. The bare film that its change counts from is only metastable, 0.11 J/m² over one that has left the phase, in r²SCAN+rVV10. Some of its molecules are on no cation, and its levels depend on how those are turned, so they aren't compared.", "r²SCAN+rVV10": 181.8, "r²SCAN": 189.2, "PBEsol": 164.1, "LDA": 82.6, "one-shot HSE06": 219.2}], "agreement": {"margin": 3.0, "all methods": {"on_each_member's_sign": {"agree": 6, "disagree": 1, "too_close_to_tell": 1}, "on_each_pair's_order": {"agree": 25, "disagree": 2, "too_close_to_tell": 1}}, "r²SCAN against r²SCAN+rVV10": {"on_each_member's_sign": {"agree": 8, "disagree": 0}, "on_each_pair's_order": {"agree": 27, "disagree": 0, "too_close_to_tell": 1}, "mean_difference": 2.67, "mean_absolute_difference_as_percent_of_the_mean_size": 3.4, "mean_absolute_difference_in_changes_between_members_as_percent_of_their_mean_size": 9.6}, "PBEsol against r²SCAN+rVV10": {"on_each_member's_sign": {"agree": 8, "disagree": 0}, "on_each_pair's_order": {"agree": 25, "disagree": 1, "too_close_to_tell": 2}, "mean_difference": -23.5, "mean_absolute_difference_as_percent_of_the_mean_size": 15.9, "mean_absolute_difference_in_changes_between_members_as_percent_of_their_mean_size": 11.7}, "LDA against r²SCAN+rVV10": {"on_each_member's_sign": {"agree": 6, "disagree": 1, "too_close_to_tell": 1}, "on_each_pair's_order": {"agree": 28, "disagree": 0}, "mean_difference": -98.0, "mean_absolute_difference_as_percent_of_the_mean_size": 66.5, "mean_absolute_difference_in_changes_between_members_as_percent_of_their_mean_size": 9.6}, "one-shot HSE06 against r²SCAN+rVV10": {"on_each_member's_sign": {"agree": 8, "disagree": 0}, "on_each_pair's_order": {"agree": 26, "disagree": 2}, "mean_difference": 27.4, "mean_absolute_difference_as_percent_of_the_mean_size": 18.6, "mean_absolute_difference_in_changes_between_members_as_percent_of_their_mean_size": 19.2}}}, {"quantity": "the film's gap, in eV", "methods_and_checks": ["Single points, in VASP unless another code is named, on r²SCAN+rVV10 structures that the learned potential PET-MAD searched, at 0 K with static nuclei. One-shot HSE06 is HSE06's energy and levels on r²SCAN+rVV10's orbitals, without self-consistency. The crystals' ionisation energies in HSE06, one-shot or self-consistent, against 9 from photoemission on oxides and GaN: 7% off on average (our mark is 10%), and 3 are too large in size; the changes between them are 71% off (mark 50%), and 24 of 27 go the right way. This missed our marks. A search with twice the effort, from another seed, found a lower form, by over 0.02 J/m², in 3 of 34 films with an ending or moved ions that keep their phase. The largest gain was 0.09 J/m², or 8% of their mean surface energy. The records give the forms so found, but a film with no such start may have missed as much. With hydrogen on the faces, the levels depend on which of several nearly tied arrangements is lowest. In 33 of our first 94 watered films with several forms, those within 0.1 eV of each other differed by over 0.5 eV in the vacuum's step, and by up to 1.9 eV, or 30% of an ionisation energy. One-shot gaps are wider than self-consistent ones by 10% in TiO2, 32% in CeO2, and within 5% of them in our other compounds that had both."], "members": [{"member": "monoclinic (P2₁/c), (-101)", "note": "The first empty level of the film lies so near the vacuum's that it may be a state of the vacuum.", "r²SCAN+rVV10": 3.77, "one-shot HSE06": 4.43}, {"member": "monoclinic (P2₁/c), (011)", "r²SCAN+rVV10": 3.52, "one-shot HSE06": 4.17}, {"member": "monoclinic (P2₁/c), (110)", "note": "Some of its molecules are on no cation, and its levels depend on how those are turned, so they aren't compared."}, {"member": "polar orthorhombic (Pca2₁), (011)", "note": "A film that we count as having left this phase is 0.08 J/m² lower in r²SCAN+rVV10. Its faces have over 11 μC/cm² of uncancelled charge. The bare film that its change counts from is only metastable, 0.37 J/m² over one that has left the phase, in r²SCAN+rVV10. Some of its molecules are on no cation, and its levels depend on how those are turned, so they aren't compared."}, {"member": "polar orthorhombic (Pca2₁), (101)", "note": "A film that we count as having left this phase is 0.17 J/m² lower in r²SCAN+rVV10. Its faces have over 11 μC/cm² of uncancelled charge. Any faces with which it leaves its phase are passed over, so its faces needn't be those that it has at other thicknesses. The bare film that its change counts from is only metastable, 0.24 J/m² over one that has left the phase, in r²SCAN+rVV10.", "r²SCAN+rVV10": 2.57, "one-shot HSE06": 3.27}, {"member": "polar orthorhombic (Pca2₁), (110)", "note": "Some of its molecules are on no cation, and its levels depend on how those are turned, so they aren't compared."}, {"member": "tetragonal (P4₂/nmc), (100)", "note": "Some of its molecules are on no cation, and its levels depend on how those are turned, so they aren't compared."}, {"member": "tetragonal (P4₂/nmc), (112)", "note": "A film that we count as having left this phase is 0.19 J/m² lower in r²SCAN+rVV10. Any faces with which it leaves its phase are passed over, so its faces needn't be those that it has at other thicknesses. The bare film that its change counts from is only metastable, 0.11 J/m² over one that has left the phase, in r²SCAN+rVV10. Some of its molecules are on no cation, and its levels depend on how those are turned, so they aren't compared."}], "agreement": {"margin": 0.05, "one-shot HSE06 against r²SCAN+rVV10": {"on_each_member's_sign": {"agree": 3, "disagree": 0}, "on_each_pair's_order": {"agree": 3, "disagree": 0}, "mean_difference": 0.67, "mean_absolute_difference_as_percent_of_the_mean_size": 20.4, "mean_absolute_difference_in_changes_between_members_as_percent_of_their_mean_size": 4.2}}}, {"quantity": "the crystal's ionisation energy through the film's faces, as their mean, in eV", "methods_and_checks": ["Single points, in VASP unless another code is named, on r²SCAN+rVV10 structures that the learned potential PET-MAD searched, at 0 K with static nuclei. One-shot HSE06 is HSE06's energy and levels on r²SCAN+rVV10's orbitals, without self-consistency. The crystals' ionisation energies in HSE06, one-shot or self-consistent, against 9 from photoemission on oxides and GaN: 7% off on average (our mark is 10%), and 3 are too large in size; the changes between them are 71% off (mark 50%), and 24 of 27 go the right way. This missed our marks. A search with twice the effort, from another seed, found a lower form, by over 0.02 J/m², in 3 of 34 films with an ending or moved ions that keep their phase. The largest gain was 0.09 J/m², or 8% of their mean surface energy. The records give the forms so found, but a film with no such start may have missed as much. With hydrogen on the faces, the levels depend on which of several nearly tied arrangements is lowest. In 33 of our first 94 watered films with several forms, those within 0.1 eV of each other differed by over 0.5 eV in the vacuum's step, and by up to 1.9 eV, or 30% of an ionisation energy. One-shot gaps are wider than self-consistent ones by 10% in TiO2, 32% in CeO2, and within 5% of them in our other compounds that had both."], "members": [{"member": "monoclinic (P2₁/c), (-101)", "note": "The first empty level of the film lies so near the vacuum's that it may be a state of the vacuum.", "r²SCAN+rVV10": 4.35, "one-shot HSE06": 5.08}, {"member": "monoclinic (P2₁/c), (011)", "r²SCAN+rVV10": 4.43, "one-shot HSE06": 5.16}, {"member": "monoclinic (P2₁/c), (110)", "note": "Some of its molecules are on no cation, and its levels depend on how those are turned, so they aren't compared."}, {"member": "polar orthorhombic (Pca2₁), (011)", "note": "A film that we count as having left this phase is 0.08 J/m² lower in r²SCAN+rVV10. Its faces have over 11 μC/cm² of uncancelled charge. The bare film that its change counts from is only metastable, 0.37 J/m² over one that has left the phase, in r²SCAN+rVV10. Some of its molecules are on no cation, and its levels depend on how those are turned, so they aren't compared."}, {"member": "polar orthorhombic (Pca2₁), (101)", "note": "A film that we count as having left this phase is 0.17 J/m² lower in r²SCAN+rVV10. Its faces have over 11 μC/cm² of uncancelled charge. Any faces with which it leaves its phase are passed over, so its faces needn't be those that it has at other thicknesses. The bare film that its change counts from is only metastable, 0.24 J/m² over one that has left the phase, in r²SCAN+rVV10."}, {"member": "polar orthorhombic (Pca2₁), (110)", "note": "Some of its molecules are on no cation, and its levels depend on how those are turned, so they aren't compared."}, {"member": "tetragonal (P4₂/nmc), (100)", "note": "Some of its molecules are on no cation, and its levels depend on how those are turned, so they aren't compared."}, {"member": "tetragonal (P4₂/nmc), (112)", "note": "A film that we count as having left this phase is 0.19 J/m² lower in r²SCAN+rVV10. Any faces with which it leaves its phase are passed over, so its faces needn't be those that it has at other thicknesses. The bare film that its change counts from is only metastable, 0.11 J/m² over one that has left the phase, in r²SCAN+rVV10. Some of its molecules are on no cation, and its levels depend on how those are turned, so they aren't compared."}], "agreement": {"margin": 0.05, "one-shot HSE06 against r²SCAN+rVV10": {"on_each_member's_sign": {"agree": 2, "disagree": 0}, "on_each_pair's_order": {"agree": 1, "disagree": 0}, "mean_difference": 0.73, "mean_absolute_difference_as_percent_of_the_mean_size": 16.6, "mean_absolute_difference_in_changes_between_members_as_percent_of_their_mean_size": 0.0}}}, {"quantity": "the energy of the change from the bare film, against free NH3 at 0 K, in eV for each (NH3 taken up)", "methods_and_checks": ["Single points, in VASP unless another code is named, on r²SCAN+rVV10 structures that the learned potential PET-MAD searched, at 0 K with static nuclei. One-shot HSE06 is HSE06's energy and levels on r²SCAN+rVV10's orbitals, without self-consistency. r²SCAN+rVV10's adsorption energies of water, with no vibrations, against 10 heats measured on oxides' powders: 39% off on average (our mark is 25%), and 10 are too large in size; the changes between them are 59% off (mark 50%), and 26 of 33 go the right way. This missed our marks. r²SCAN+rVV10's adsorption energies of water and ammonia, with no vibrations, against 6 from thermal desorption off single faces of TiO2 and MgO: 24% off on average (our mark is 25%), and 5 are too large in size; the changes between them are 40% off (mark 50%), and 6 of 6 go the right way. This met our marks. r²SCAN+rVV10's surface energies with water, against 7 measured on powders: 62% off on average (our mark is 25%), and 0 are too large in size; the changes between them are 92% off (mark 50%), and 13 of 17 go the right way. This missed our marks. A search with twice the effort, from another seed, found a lower form, by over 0.02 J/m², in 3 of 34 films with an ending or moved ions that keep their phase. The largest gain was 0.09 J/m², or 8% of their mean surface energy. The records give the forms so found, but a film with no such start may have missed as much."], "members": [{"member": "monoclinic (P2₁/c), (-101)", "note": "The first empty level of the film lies so near the vacuum's that it may be a state of the vacuum.", "r²SCAN+rVV10": -0.991, "r²SCAN": -0.849, "PBEsol": -0.814, "LDA": -1.138, "one-shot HSE06": -0.702}, {"member": "monoclinic (P2₁/c), (011)", "r²SCAN+rVV10": -1.166, "r²SCAN": -1.0, "PBEsol": -0.98, "LDA": -1.339, "one-shot HSE06": -0.851}, {"member": "monoclinic (P2₁/c), (110)", "note": "Some of its molecules are on no cation, and its levels depend on how those are turned, so they aren't compared.", "r²SCAN+rVV10": -1.102, "r²SCAN": -0.949, "PBEsol": -0.93, "LDA": -1.234, "one-shot HSE06": -0.827}, {"member": "polar orthorhombic (Pca2₁), (011)", "note": "A film that we count as having left this phase is 0.08 J/m² lower in r²SCAN+rVV10. Its faces have over 11 μC/cm² of uncancelled charge. The bare film that its change counts from is only metastable, 0.37 J/m² over one that has left the phase, in r²SCAN+rVV10. Some of its molecules are on no cation, and its levels depend on how those are turned, so they aren't compared.", "r²SCAN+rVV10": -1.096, "r²SCAN": -0.931, "PBEsol": -0.935, "LDA": -1.288, "one-shot HSE06": -0.804}, {"member": "polar orthorhombic (Pca2₁), (101)", "note": "A film that we count as having left this phase is 0.17 J/m² lower in r²SCAN+rVV10. Its faces have over 11 μC/cm² of uncancelled charge. Any faces with which it leaves its phase are passed over, so its faces needn't be those that it has at other thicknesses. The bare film that its change counts from is only metastable, 0.24 J/m² over one that has left the phase, in r²SCAN+rVV10.", "r²SCAN+rVV10": -1.165, "r²SCAN": -1.002, "PBEsol": -0.991, "LDA": -1.358, "one-shot HSE06": -0.863}, {"member": "polar orthorhombic (Pca2₁), (110)", "note": "Some of its molecules are on no cation, and its levels depend on how those are turned, so they aren't compared.", "r²SCAN+rVV10": -1.211, "r²SCAN": -1.056, "PBEsol": -1.031, "LDA": -1.344, "one-shot HSE06": -0.935}, {"member": "tetragonal (P4₂/nmc), (112)", "note": "A film that we count as having left this phase is 0.19 J/m² lower in r²SCAN+rVV10. Any faces with which it leaves its phase are passed over, so its faces needn't be those that it has at other thicknesses. The bare film that its change counts from is only metastable, 0.11 J/m² over one that has left the phase, in r²SCAN+rVV10. Some of its molecules are on no cation, and its levels depend on how those are turned, so they aren't compared.", "r²SCAN+rVV10": -1.146, "r²SCAN": -0.982, "PBEsol": -0.976, "LDA": -1.339, "one-shot HSE06": -0.853}], "agreement": {"margin": 0.03, "all methods": {"on_each_member's_sign": {"agree": 7, "disagree": 0}, "on_each_pair's_order": {"agree": 12, "disagree": 0, "too_close_to_tell": 9}}, "r²SCAN against r²SCAN+rVV10": {"on_each_member's_sign": {"agree": 7, "disagree": 0}, "on_each_pair's_order": {"agree": 17, "disagree": 0, "too_close_to_tell": 4}, "mean_difference": 0.158, "mean_absolute_difference_as_percent_of_the_mean_size": 14.1, "mean_absolute_difference_in_changes_between_members_as_percent_of_their_mean_size": 12.2}, "PBEsol against r²SCAN+rVV10": {"on_each_member's_sign": {"agree": 7, "disagree": 0}, "on_each_pair's_order": {"agree": 17, "disagree": 0, "too_close_to_tell": 4}, "mean_difference": 0.174, "mean_absolute_difference_as_percent_of_the_mean_size": 15.5, "mean_absolute_difference_in_changes_between_members_as_percent_of_their_mean_size": 11.6}, "LDA against r²SCAN+rVV10": {"on_each_member's_sign": {"agree": 7, "disagree": 0}, "on_each_pair's_order": {"agree": 14, "disagree": 0, "too_close_to_tell": 7}, "mean_difference": -0.166, "mean_absolute_difference_as_percent_of_the_mean_size": 14.8, "mean_absolute_difference_in_changes_between_members_as_percent_of_their_mean_size": 40.3}, "one-shot HSE06 against r²SCAN+rVV10": {"on_each_member's_sign": {"agree": 7, "disagree": 0}, "on_each_pair's_order": {"agree": 15, "disagree": 0, "too_close_to_tell": 6}, "mean_difference": 0.292, "mean_absolute_difference_as_percent_of_the_mean_size": 25.9, "mean_absolute_difference_in_changes_between_members_as_percent_of_their_mean_size": 20.4}}}, {"quantity": "the mean surface stress, in N/m", "methods_and_checks": ["Single points, in VASP unless another code is named, on r²SCAN+rVV10 structures that the learned potential PET-MAD searched, at 0 K with static nuclei. One-shot HSE06 is HSE06's energy and levels on r²SCAN+rVV10's orbitals, without self-consistency. It hasn't been checked against measurements. A search with twice the effort, from another seed, found a lower form, by over 0.02 J/m², in 3 of 34 films with an ending or moved ions that keep their phase. The largest gain was 0.09 J/m², or 8% of their mean surface energy. The records give the forms so found, but a film with no such start may have missed as much."], "members": [{"member": "monoclinic (P2₁/c), (-101)", "note": "The first empty level of the film lies so near the vacuum's that it may be a state of the vacuum.", "r²SCAN+rVV10": 0.38}, {"member": "monoclinic (P2₁/c), (011)", "r²SCAN+rVV10": -0.22}, {"member": "monoclinic (P2₁/c), (110)", "note": "Some of its molecules are on no cation, and its levels depend on how those are turned, so they aren't compared.", "r²SCAN+rVV10": 0.04}, {"member": "polar orthorhombic (Pca2₁), (011)", "note": "A film that we count as having left this phase is 0.08 J/m² lower in r²SCAN+rVV10. Its faces have over 11 μC/cm² of uncancelled charge. The bare film that its change counts from is only metastable, 0.37 J/m² over one that has left the phase, in r²SCAN+rVV10. Some of its molecules are on no cation, and its levels depend on how those are turned, so they aren't compared."}, {"member": "polar orthorhombic (Pca2₁), (101)", "note": "A film that we count as having left this phase is 0.17 J/m² lower in r²SCAN+rVV10. Its faces have over 11 μC/cm² of uncancelled charge. Any faces with which it leaves its phase are passed over, so its faces needn't be those that it has at other thicknesses. The bare film that its change counts from is only metastable, 0.24 J/m² over one that has left the phase, in r²SCAN+rVV10."}, {"member": "polar orthorhombic (Pca2₁), (110)", "note": "Some of its molecules are on no cation, and its levels depend on how those are turned, so they aren't compared.", "r²SCAN+rVV10": -0.54}, {"member": "tetragonal (P4₂/nmc), (100)", "note": "Some of its molecules are on no cation, and its levels depend on how those are turned, so they aren't compared.", "r²SCAN+rVV10": 1.3}, {"member": "tetragonal (P4₂/nmc), (112)", "note": "A film that we count as having left this phase is 0.19 J/m² lower in r²SCAN+rVV10. Any faces with which it leaves its phase are passed over, so its faces needn't be those that it has at other thicknesses. The bare film that its change counts from is only metastable, 0.11 J/m² over one that has left the phase, in r²SCAN+rVV10. Some of its molecules are on no cation, and its levels depend on how those are turned, so they aren't compared.", "r²SCAN+rVV10": 0.6}]}, {"quantity": "the polar shift in the film's middle, as a percentage of the crystal's", "methods_and_checks": ["Single points, in VASP unless another code is named, on r²SCAN+rVV10 structures that the learned potential PET-MAD searched, at 0 K with static nuclei. One-shot HSE06 is HSE06's energy and levels on r²SCAN+rVV10's orbitals, without self-consistency. It hasn't been checked against measurements. A search with twice the effort, from another seed, found a lower form, by over 0.02 J/m², in 3 of 34 films with an ending or moved ions that keep their phase. The largest gain was 0.09 J/m², or 8% of their mean surface energy. The records give the forms so found, but a film with no such start may have missed as much. With hydrogen on the faces, the levels depend on which of several nearly tied arrangements is lowest. In 33 of our first 94 watered films with several forms, those within 0.1 eV of each other differed by over 0.5 eV in the vacuum's step, and by up to 1.9 eV, or 30% of an ionisation energy."], "members": [{"member": "polar orthorhombic (Pca2₁), (011)", "note": "A film that we count as having left this phase is 0.08 J/m² lower in r²SCAN+rVV10. Its faces have over 11 μC/cm² of uncancelled charge. The bare film that its change counts from is only metastable, 0.37 J/m² over one that has left the phase, in r²SCAN+rVV10. Some of its molecules are on no cation, and its levels depend on how those are turned, so they aren't compared.", "r²SCAN+rVV10": 62.0}, {"member": "polar orthorhombic (Pca2₁), (101)", "note": "A film that we count as having left this phase is 0.17 J/m² lower in r²SCAN+rVV10. Its faces have over 11 μC/cm² of uncancelled charge. Any faces with which it leaves its phase are passed over, so its faces needn't be those that it has at other thicknesses. The bare film that its change counts from is only metastable, 0.24 J/m² over one that has left the phase, in r²SCAN+rVV10.", "r²SCAN+rVV10": 35.0}, {"member": "polar orthorhombic (Pca2₁), (110)", "note": "Some of its molecules are on no cation, and its levels depend on how those are turned, so they aren't compared.", "r²SCAN+rVV10": 97.0}]}]}